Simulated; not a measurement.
{"material": "amorphous SnO₂ on 4H-SiC", "family": "amorphous insulators on GaN and silicon carbide", "design": {"channel": "4H-SiC", "host": "Sn", "guest": null, "share": 0.4, "nitrogen": 0}, "what": "one periodic stack of amorphous SnO₂ and 4H-SiC(0001), with two interfaces", "formula": "Sn34C120H24O80Si120", "method": "Quenched from the melt with the learned potential PET-MAD, and partly relaxed in r²SCAN with the channel's inner planes held. The barriers use this stack's line-up, HSE06 edges for the channel, and dielectric-dependent PBE0 edges for the vibrating glass. The channel is two mirrored halves, whose backs are capped with hydrogen and face each other across a gap.", "check_against_measurements": {"summary": "Barriers for holes were compared with 18 photoemission values from three groups, mostly of simple oxides on GaN. A change of insulator within one group's values was 0.63 eV off, against 1.03 eV for predicting no change, but among the metal oxides alone it was hardly better than predicting no change. Barriers for electrons failed the same check (1.6 eV off, no better than no change), and oxynitrides, the interface's own dipole and the other properties are unchecked.", "properties": {"barrier for holes": {"bar": "missed, with an error in a change of 0.63 eV, where 0.5 was allowed and predicting no change gives 1.03", "least_change_taken_as_resolved": "0.65 eV"}}, "failed": {"barrier for electrons": "an error in a change of 1.63 eV, against a bar of 0.50 and 1.60 for predicting no change"}}, "known_limit": "Against 12 measured cases on GaN and SiC, ten of this method's conduction edges were within about 0.8 eV, as often high as low. MgO's was about 3 eV too low, and that of an oxide of Al and Ti 1.5 eV too high. So a change in the barrier for electrons between insulators was no better than predicting none.", "caveats": ["By our own rule, a cell is partly crystallised if its cations' strongest Bragg peak is over half a perfect crystal's. Glassy ones have 0.15 to 0.4 of it, and some lie between.", "The hybrid's gaps of these glasses can miss those of real films by about 2 eV either way. Silica's is 9.9 eV against a measured 8.9 (Afanas'ev and Stesmans, 2000), and MgO's barriers on GaN are 2.3 eV for holes and 0.1 for electrons, against a measured 1.2 and 2.8 (Supardan and colleagues, 2019)."], "quench_ps": 14.1, "partly_crystallised": false, "strongest_bragg_peak_of_the_cations": 0.282, "barriers_ev": {"electrons": -2.701, "holes": 2.453}, "r2scan_gap_at_one_k_point_ev": 0.497, "largest_force_left_ev_angstrom": 0.101, "structure_from_learned_potential": {"lattice_angstrom": [[9.228, 5.328, 0.0], [-9.228, 5.328, 0.0], [0.0, 0.0, 45.859]], "sites_fractional": [["Si", 0.9995, 0.5001, 0.598], ["Si", 0.168, 0.837, 0.5979], ["Si", 0.9983, 0.9996, 0.5959], ["Si", 0.1661, 0.3369, 0.5993], ["Si", 0.3333, 0.6697, 0.5974], ["Si", 0.3346, 0.1688, 0.5985], ["Si", 0.5002, 0.4984, 0.5999], ["Si", 0.6643, 0.8358, 0.5969], ["Si", 0.5056, 0.0073, 0.5998], ["Si", 0.6682, 0.3374, 0.5978], ["Si", 0.8392, 0.6736, 0.5992], ["Si", 0.8345, 0.169, 0.5974], ["C", 0.1666, 0.6682, 0.5841], ["C", 0.337, 0.0028, 0.5847], ["C", 0.1668, 0.1696, 0.5847], ["C", 0.3351, 0.5021, 0.5849], ["C", 0.4992, 0.837, 0.5842], ["C", 0.5009, 0.3356, 0.584], ["C", 0.6668, 0.668, 0.5855], ["C", 0.8315, 0.0013, 0.5833], ["C", 0.6694, 0.171, 0.584], ["C", 0.8346, 0.5041, 0.5845], ["C", 0.0024, 0.836, 0.5829], ["C", 0.0003, 0.3341, 0.5838], ["Si", 0.1664, 0.6668, 0.543], ["Si", 0.3343, 0.0006, 0.5434], ["Si", 0.1669, 0.1676, 0.5433], ["Si", 0.3337, 0.5, 0.5435], ["Si", 0.4994, 0.8341, 0.543], ["Si", 0.5001, 0.3339, 0.5431], ["Si", 0.6664, 0.6663, 0.5436], ["Si", 0.8328, 0.0002, 0.5425], ["Si", 0.6668, 0.1674, 0.543], ["Si", 0.8335, 0.5008, 0.5433], ["Si", 0.0004, 0.8334, 0.5426], ["Si", 0.0, 0.3333, 0.543], ["C", 0.1667, 0.5, 0.5291], ["C", 0.3333, 0.8333, 0.5291], ["C", 0.1667, 1.0, 0.5291], ["C", 0.3333, 0.3333, 0.5291], ["C", 0.5, 0.6667, 0.5291], ["C", 0.5, 0.1667, 0.5291], ["C", 0.6667, 0.5, 0.5291], ["C", 0.8333, 0.8333, 0.5291], ["C", 0.6667, 1.0, 0.5291], ["C", 0.8333, 0.3333, 0.5291], ["C", 0.0, 0.6667, 0.5291], ["C", 0.0, 0.1667, 0.5291], ["Si", 0.1667, 0.5, 0.4878], ["Si", 0.3333, 0.8333, 0.4878], ["Si", 0.1667, 1.0, 0.4878], ["Si", 0.3333, 0.3333, 0.4878], ["Si", 0.5, 0.6667, 0.4878], ["Si", 0.5, 0.1667, 0.4878], ["Si", 0.6667, 0.5, 0.4878], ["Si", 0.8333, 0.8333, 0.4878], ["Si", 0.6667, 1.0, 0.4878], ["Si", 0.8333, 0.3333, 0.4878], ["Si", 0.0, 0.6667, 0.4878], ["Si", 0.0, 0.1667, 0.4878], ["C", 0.1667, 0.6667, 0.474], ["C", 0.3333, 0.0, 0.474], ["C", 0.1667, 0.1667, 0.474], ["C", 0.3333, 0.5, 0.474], ["C", 0.5, 0.8333, 0.474], ["C", 0.5, 0.3333, 0.474], ["C", 0.6667, 0.6667, 0.474], ["C", 0.8333, 0.0, 0.474], ["C", 0.6667, 0.1667, 0.474], ["C", 0.8333, 0.5, 0.474], ["C", 0.0, 0.8333, 0.474], ["C", 0.0, 0.3333, 0.474], ["Si", 0.1667, 0.6667, 0.4329], ["Si", 0.3333, 0.0, 0.4329], ["Si", 0.1667, 0.1667, 0.4329], ["Si", 0.3333, 0.5, 0.4329], ["Si", 0.5, 0.8333, 0.4329], ["Si", 0.5, 0.3333, 0.4329], ["Si", 0.6667, 0.6667, 0.4329], ["Si", 0.8333, 0.0, 0.4329], ["Si", 0.6667, 0.1667, 0.4329], ["Si", 0.8333, 0.5, 0.4329], ["Si", 0.0, 0.8333, 0.4329], ["Si", 0.0, 0.3333, 0.4329], ["C", 1.0, 0.5, 0.4193], ["C", 0.1667, 0.8333, 0.4193], ["C", 0.0, 0.0, 0.4193], ["C", 0.1667, 0.3333, 0.4193], ["C", 0.3333, 0.6667, 0.4193], ["C", 0.3333, 0.1667, 0.4193], ["C", 0.5, 0.5, 0.4193], ["C", 0.6667, 0.8333, 0.4193], ["C", 0.5, 1.0, 0.4193], ["C", 0.6667, 0.3333, 0.4193], ["C", 0.8333, 0.6667, 0.4193], ["C", 0.8333, 0.1667, 0.4193], ["Si", 1.0, 0.5, 0.378], ["Si", 0.1667, 0.8333, 0.378], ["Si", 0.0, 0.0, 0.378], ["Si", 0.1667, 0.3333, 0.378], ["Si", 0.3333, 0.6667, 0.378], ["Si", 0.3333, 0.1667, 0.378], ["Si", 0.5, 0.5, 0.378], ["Si", 0.6667, 0.8333, 0.378], ["Si", 0.5, 1.0, 0.378], ["Si", 0.6667, 0.3333, 0.378], ["Si", 0.8333, 0.6667, 0.378], ["Si", 0.8333, 0.1667, 0.378], ["C", 0.1667, 0.6667, 0.3642], ["C", 0.3333, 0.0, 0.3642], ["C", 0.1667, 0.1667, 0.3642], ["C", 0.3333, 0.5, 0.3642], ["C", 0.5, 0.8333, 0.3642], ["C", 0.5, 0.3333, 0.3642], ["C", 0.6667, 0.6667, 0.3642], ["C", 0.8333, 0.0, 0.3642], ["C", 0.6667, 0.1667, 0.3642], ["C", 0.8333, 0.5, 0.3642], ["C", 0.0, 0.8333, 0.3642], ["C", 0.0, 0.3333, 0.3642], ["H", 0.1667, 0.6667, 0.3409], ["H", 0.3333, 0.0, 0.3409], ["H", 0.1667, 0.1667, 0.3409], ["H", 0.3333, 0.5, 0.3409], ["H", 0.5, 0.8333, 0.3409], ["H", 0.5, 0.3333, 0.3409], ["H", 0.6667, 0.6667, 0.3409], ["H", 0.8333, 0.0, 0.3409], ["H", 0.6667, 0.1667, 0.3409], ["H", 0.8333, 0.5, 0.3409], ["H", 0.0, 0.8333, 0.3409], ["H", 0.0, 0.3333, 0.3409], ["Si", 0.0007, 0.5019, 0.9993], ["Si", 0.1641, 0.8376, 0.9987], ["Si", 0.9951, 0.9999, 0.0005], ["Si", 0.1636, 0.3334, 0.0023], ["Si", 0.3344, 0.6726, 0.9985], ["Si", 0.3322, 0.1694, 0.9995], ["Si", 0.4988, 0.5018, 0.9995], ["Si", 0.6646, 0.8365, 0.0003], ["Si", 0.4976, 0.0026, 0.9999], ["Si", 0.6696, 0.3387, 0.9979], ["Si", 0.8329, 0.666, 0.999], ["Si", 0.833, 0.1691, 1.0], ["C", 0.1665, 0.6702, 0.0126], ["C", 0.331, 0.0025, 0.0135], ["C", 0.1642, 0.1662, 0.0142], ["C", 0.3322, 0.5032, 0.0134], ["C", 0.4985, 0.8357, 0.0141], ["C", 0.5007, 0.3356, 0.0131], ["C", 0.6664, 0.6681, 0.0128], ["C", 0.8313, 0.0026, 0.0143], ["C", 0.6665, 0.1699, 0.0128], ["C", 0.8349, 0.5026, 0.0135], ["C", 0.9968, 0.8338, 0.0136], ["C", 0.9982, 0.3352, 0.0142], ["Si", 0.1668, 0.6675, 0.0541], ["Si", 0.3328, 0.0004, 0.0545], ["Si", 0.1663, 0.1662, 0.055], ["Si", 0.3335, 0.5011, 0.0546], ["Si", 0.4994, 0.8336, 0.0547], ["Si", 0.5005, 0.3336, 0.0543], ["Si", 0.6668, 0.6667, 0.0543], ["Si", 0.8329, 0.0005, 0.055], ["Si", 0.6666, 0.1674, 0.0543], ["Si", 0.8336, 0.5005, 0.0544], ["Si", 0.9994, 0.833, 0.0546], ["Si", 0.9994, 0.3337, 0.0551], ["C", 0.1667, 0.5, 0.0685], ["C", 0.3333, 0.8333, 0.0685], ["C", 0.1667, 1.0, 0.0685], ["C", 0.3333, 0.3333, 0.0685], ["C", 0.5, 0.6667, 0.0685], ["C", 0.5, 0.1667, 0.0685], ["C", 0.6667, 0.5, 0.0685], ["C", 0.8333, 0.8333, 0.0685], ["C", 0.6667, 1.0, 0.0685], ["C", 0.8333, 0.3333, 0.0685], ["C", 0.0, 0.6667, 0.0685], ["C", 0.0, 0.1667, 0.0685], ["Si", 0.1667, 0.5, 0.1098], ["Si", 0.3333, 0.8333, 0.1098], ["Si", 0.1667, 1.0, 0.1098], ["Si", 0.3333, 0.3333, 0.1098], ["Si", 0.5, 0.6667, 0.1098], ["Si", 0.5, 0.1667, 0.1098], ["Si", 0.6667, 0.5, 0.1098], ["Si", 0.8333, 0.8333, 0.1098], ["Si", 0.6667, 1.0, 0.1098], ["Si", 0.8333, 0.3333, 0.1098], ["Si", 0.0, 0.6667, 0.1098], ["Si", 0.0, 0.1667, 0.1098], ["C", 0.1667, 0.6667, 0.1236], ["C", 0.3333, 0.0, 0.1236], ["C", 0.1667, 0.1667, 0.1236], ["C", 0.3333, 0.5, 0.1236], ["C", 0.5, 0.8333, 0.1236], ["C", 0.5, 0.3333, 0.1236], ["C", 0.6667, 0.6667, 0.1236], ["C", 0.8333, 0.0, 0.1236], ["C", 0.6667, 0.1667, 0.1236], ["C", 0.8333, 0.5, 0.1236], ["C", 0.0, 0.8333, 0.1236], ["C", 0.0, 0.3333, 0.1236], ["Si", 0.1667, 0.6667, 0.1647], ["Si", 0.3333, 0.0, 0.1647], ["Si", 0.1667, 0.1667, 0.1647], ["Si", 0.3333, 0.5, 0.1647], ["Si", 0.5, 0.8333, 0.1647], ["Si", 0.5, 0.3333, 0.1647], ["Si", 0.6667, 0.6667, 0.1647], ["Si", 0.8333, 0.0, 0.1647], ["Si", 0.6667, 0.1667, 0.1647], ["Si", 0.8333, 0.5, 0.1647], ["Si", 0.0, 0.8333, 0.1647], ["Si", 0.0, 0.3333, 0.1647], ["C", 1.0, 0.5, 0.1783], ["C", 0.1667, 0.8333, 0.1783], ["C", 0.0, 0.0, 0.1783], ["C", 0.1667, 0.3333, 0.1783], ["C", 0.3333, 0.6667, 0.1783], ["C", 0.3333, 0.1667, 0.1783], ["C", 0.5, 0.5, 0.1783], ["C", 0.6667, 0.8333, 0.1783], ["C", 0.5, 1.0, 0.1783], ["C", 0.6667, 0.3333, 0.1783], ["C", 0.8333, 0.6667, 0.1783], ["C", 0.8333, 0.1667, 0.1783], ["Si", 1.0, 0.5, 0.2196], ["Si", 0.1667, 0.8333, 0.2196], ["Si", 0.0, 0.0, 0.2196], ["Si", 0.1667, 0.3333, 0.2196], ["Si", 0.3333, 0.6667, 0.2196], ["Si", 0.3333, 0.1667, 0.2196], ["Si", 0.5, 0.5, 0.2196], ["Si", 0.6667, 0.8333, 0.2196], ["Si", 0.5, 1.0, 0.2196], ["Si", 0.6667, 0.3333, 0.2196], ["Si", 0.8333, 0.6667, 0.2196], ["Si", 0.8333, 0.1667, 0.2196], ["C", 0.1667, 0.6667, 0.2334], ["C", 0.3333, 0.0, 0.2334], ["C", 0.1667, 0.1667, 0.2334], ["C", 0.3333, 0.5, 0.2334], ["C", 0.5, 0.8333, 0.2334], ["C", 0.5, 0.3333, 0.2334], ["C", 0.6667, 0.6667, 0.2334], ["C", 0.8333, 0.0, 0.2334], ["C", 0.6667, 0.1667, 0.2334], ["C", 0.8333, 0.5, 0.2334], ["C", 0.0, 0.8333, 0.2334], ["C", 0.0, 0.3333, 0.2334], ["H", 0.1667, 0.6667, 0.2567], ["H", 0.3333, 0.0, 0.2567], ["H", 0.1667, 0.1667, 0.2567], ["H", 0.3333, 0.5, 0.2567], ["H", 0.5, 0.8333, 0.2567], ["H", 0.5, 0.3333, 0.2567], ["H", 0.6667, 0.6667, 0.2567], ["H", 0.8333, 0.0, 0.2567], ["H", 0.6667, 0.1667, 0.2567], ["H", 0.8333, 0.5, 0.2567], ["H", 0.0, 0.8333, 0.2567], ["H", 0.0, 0.3333, 0.2567], ["O", 0.2358, 0.5299, 0.8587], ["Sn", 0.6469, 0.0539, 0.8471], ["Sn", 0.0221, 0.8297, 0.6607], ["O", 0.4612, 0.6181, 0.8093], ["Sn", 0.3058, 0.423, 0.7147], ["O", 0.9796, 0.0457, 0.8008], ["O", 0.6838, 0.3541, 0.9631], ["O", 0.8369, 0.3657, 0.6922], ["O", 0.5329, 0.2165, 0.6853], ["O", 0.9653, 0.151, 0.9141], ["O", 0.1082, 0.3928, 0.801], ["O", 0.663, 0.7547, 0.7465], ["O", 0.6431, 0.4412, 0.9067], ["O", 0.978, 0.6883, 0.9112], ["O", 0.3361, 0.1725, 0.6334], ["O", 0.6759, 0.7937, 0.684], ["Sn", 0.1519, 0.8369, 0.8831], ["O", 0.006, 0.8652, 0.8549], ["Sn", 0.4303, 0.8513, 0.9355], ["O", 0.342, 0.0836, 0.8636], ["O", 0.9744, 0.9882, 0.9648], ["O", 0.1407, 0.7048, 0.7414], ["O", 0.5013, 0.0328, 0.8122], ["Sn", 0.0202, 0.3439, 0.9355], ["Sn", 0.4339, 0.2506, 0.7579], ["O", 0.6874, 0.4669, 0.8197], ["O", 0.9975, 0.4889, 0.9636], ["Sn", 0.9773, 0.2056, 0.8202], ["Sn", 0.6745, 0.1935, 0.6616], ["O", 0.1213, 0.6344, 0.684], ["O", 0.959, 0.4255, 0.7451], ["Sn", 0.4825, 0.732, 0.7697], ["O", 0.2937, 0.8071, 0.9041], ["O", 0.5215, 0.476, 0.7041], ["Sn", 0.3418, 0.7028, 0.8354], ["O", 0.8958, 0.3812, 0.9107], ["Sn", 0.1524, 0.0677, 0.7152], ["O", 0.6567, 0.9041, 0.7904], ["Sn", 0.7875, 0.9937, 0.9362], ["O", 0.6472, 0.2089, 0.8698], ["Sn", 0.7062, 0.6628, 0.7122], ["O", 0.3455, 0.2768, 0.9028], ["O", 0.1772, 0.9365, 0.7946], ["O", 0.3393, 0.6824, 0.9629], ["Sn", 0.8428, 0.9198, 0.7706], ["O", 0.324, 0.1778, 0.9642], ["Sn", 0.6404, 0.0823, 0.7762], ["O", 0.5475, 0.4656, 0.7691], ["Sn", 0.7666, 0.5138, 0.7796], ["O", 0.9976, 0.491, 0.633], ["O", 0.9838, 0.9809, 0.6836], ["Sn", 0.5175, 0.281, 0.8804], ["O", 0.9783, 0.9832, 0.6312], ["O", 0.4477, 0.4046, 0.8554], ["O", 0.4918, 0.5024, 0.9639], ["O", 0.7785, 0.1838, 0.8124], ["Sn", 0.0143, 0.7795, 0.8151], ["O", 0.6569, 0.8487, 0.6331], ["O", 0.1553, 0.8462, 0.9635], ["O", 0.3401, 0.5606, 0.6815], ["Sn", 0.3298, 0.0503, 0.8218], ["Sn", 0.9629, 0.5716, 0.7127], ["O", 0.8489, 0.1727, 0.9639], ["Sn", 0.8322, 0.9896, 0.6598], ["O", 0.5296, 0.019, 0.6351], ["O", 0.1692, 0.8432, 0.6331], ["O", 0.2985, 0.7151, 0.7932], ["O", 0.3133, 0.5631, 0.7476], ["Sn", 0.4548, 0.3212, 0.6631], ["O", 0.4928, 0.0063, 0.9648], ["Sn", 0.9732, 0.0172, 0.8802], ["O", 0.8421, 0.6632, 0.9626], ["Sn", 0.3338, 0.3433, 0.9423], ["O", 0.9752, 0.5875, 0.7956], ["O", 0.6134, 0.9528, 0.9138], ["O", 0.5002, 0.4901, 0.6359], ["O", 0.2743, 0.2485, 0.6885], ["O", 0.8014, 0.5687, 0.7381], ["Sn", 0.9957, 0.845, 0.9386], ["O", 0.1754, 0.9107, 0.6945], ["O", 0.475, 0.9091, 0.7514], ["O", 0.8394, 0.0607, 0.8549], ["Sn", 0.4852, 0.7578, 0.6653], ["O", 0.5124, 0.8489, 0.8554], ["Sn", 0.1422, 0.4886, 0.6605], ["O", 0.3792, 0.2381, 0.8015], ["O", 0.3261, 0.0599, 0.7374], ["O", 0.1937, 0.7829, 0.8428], ["O", 0.8807, 0.6825, 0.6905], ["O", 0.9811, 0.9464, 0.7399], ["Sn", 0.3124, 0.8716, 0.7204], ["O", 0.1126, 0.2058, 0.8555], ["O", 0.8301, 0.1594, 0.6339], ["O", 0.1574, 0.3258, 0.9663], ["Sn", 0.267, 0.3815, 0.8758], ["O", 0.1237, 0.9856, 0.9058], ["O", 0.2564, 0.261, 0.7442], ["Sn", 0.1251, 0.5469, 0.773], ["O", 0.4476, 0.8815, 0.6905], ["O", 0.855, 0.6908, 0.634], ["Sn", 0.4992, 0.4559, 0.8135], ["O", 0.8138, 0.1088, 0.7511], ["O", 0.6628, 0.3348, 0.6335], ["Sn", 0.8155, 0.4887, 0.9309], ["O", 0.8429, 0.8681, 0.912], ["O", 0.6601, 0.8439, 0.9651], ["O", 0.3303, 0.672, 0.6335], ["O", 0.8381, 0.7397, 0.7916], ["O", 0.09, 0.3452, 0.6997], ["O", 0.1633, 0.3469, 0.6347], ["Sn", 0.8908, 0.248, 0.718], ["O", 0.7625, 0.0922, 0.6872], ["O", 0.63, 0.2623, 0.7641], ["O", 0.2265, 0.4255, 0.9166]]}, "structure_after_r2scan": {"lattice_angstrom": [[9.228, 5.328, 0.0], [-9.228, 5.328, 0.0], [0.0, 0.0, 45.859]], "sites_fractional": [["Si", 0.0001, 0.4981, 0.598], ["Si", 0.1684, 0.8342, 0.5974], ["Si", 0.9993, 0.9976, 0.5957], ["Si", 0.1661, 0.333, 0.5985], ["Si", 0.3335, 0.6663, 0.597], ["Si", 0.3342, 0.1656, 0.5979], ["Si", 0.5003, 0.4961, 0.5996], ["Si", 0.6645, 0.8331, 0.5966], ["Si", 0.5048, 0.0042, 0.5994], ["Si", 0.6677, 0.3348, 0.5977], ["Si", 0.8384, 0.671, 0.5988], ["Si", 0.8348, 0.1667, 0.5971], ["C", 0.167, 0.6658, 0.5842], ["C", 0.3365, 0.0002, 0.5845], ["C", 0.1669, 0.1668, 0.5844], ["C", 0.3351, 0.4994, 0.5848], ["C", 0.4992, 0.8343, 0.5844], ["C", 0.5009, 0.3333, 0.5841], ["C", 0.6667, 0.6659, 0.5855], ["C", 0.832, 0.9992, 0.5836], ["C", 0.6694, 0.1689, 0.5842], ["C", 0.8345, 0.5017, 0.5848], ["C", 0.0023, 0.8337, 0.583], ["C", 0.0003, 0.3321, 0.5838], ["Si", 0.1665, 0.6663, 0.5429], ["Si", 0.3343, 0.0, 0.5432], ["Si", 0.1669, 0.1669, 0.5429], ["Si", 0.3338, 0.4995, 0.5432], ["Si", 0.4994, 0.8336, 0.5428], ["Si", 0.5002, 0.3335, 0.543], ["Si", 0.6663, 0.6659, 0.5433], ["Si", 0.8329, 0.9999, 0.5424], ["Si", 0.667, 0.1672, 0.5429], ["Si", 0.8336, 0.5004, 0.5432], ["Si", 0.0005, 0.833, 0.5424], ["Si", 0.9999, 0.333, 0.5428], ["C", 0.1667, 0.5, 0.5291], ["C", 0.3333, 0.8333, 0.5291], ["C", 0.1667, 1.0, 0.5291], ["C", 0.3333, 0.3333, 0.5291], ["C", 0.5, 0.6667, 0.5291], ["C", 0.5, 0.1667, 0.5291], ["C", 0.6667, 0.5, 0.5291], ["C", 0.8333, 0.8333, 0.5291], ["C", 0.6667, 1.0, 0.5291], ["C", 0.8333, 0.3333, 0.5291], ["C", 0.0, 0.6667, 0.5291], ["C", 0.0, 0.1667, 0.5291], ["Si", 0.1667, 0.5, 0.4878], ["Si", 0.3333, 0.8333, 0.4878], ["Si", 0.1667, 1.0, 0.4878], ["Si", 0.3333, 0.3333, 0.4878], ["Si", 0.5, 0.6667, 0.4878], ["Si", 0.5, 0.1667, 0.4878], ["Si", 0.6667, 0.5, 0.4878], ["Si", 0.8333, 0.8333, 0.4878], ["Si", 0.6667, 1.0, 0.4878], ["Si", 0.8333, 0.3333, 0.4878], ["Si", 0.0, 0.6667, 0.4878], ["Si", 0.0, 0.1667, 0.4878], ["C", 0.1667, 0.6667, 0.474], ["C", 0.3333, 0.0, 0.474], ["C", 0.1667, 0.1667, 0.474], ["C", 0.3333, 0.5, 0.474], ["C", 0.5, 0.8333, 0.474], ["C", 0.5, 0.3333, 0.474], ["C", 0.6667, 0.6667, 0.474], ["C", 0.8333, 0.0, 0.474], ["C", 0.6667, 0.1667, 0.474], ["C", 0.8333, 0.5, 0.474], ["C", 0.0, 0.8333, 0.474], ["C", 0.0, 0.3333, 0.474], ["Si", 0.1667, 0.6667, 0.4329], ["Si", 0.3333, 0.0, 0.4329], ["Si", 0.1667, 0.1667, 0.4329], ["Si", 0.3333, 0.5, 0.4329], ["Si", 0.5, 0.8333, 0.4329], ["Si", 0.5, 0.3333, 0.4329], ["Si", 0.6667, 0.6667, 0.4329], ["Si", 0.8333, 0.0, 0.4329], ["Si", 0.6667, 0.1667, 0.4329], ["Si", 0.8333, 0.5, 0.4329], ["Si", 0.0, 0.8333, 0.4329], ["Si", 0.0, 0.3333, 0.4329], ["C", 1.0, 0.5, 0.4193], ["C", 0.1667, 0.8333, 0.4193], ["C", 0.0, 0.0, 0.4193], ["C", 0.1667, 0.3333, 0.4193], ["C", 0.3333, 0.6667, 0.4193], ["C", 0.3333, 0.1667, 0.4193], ["C", 0.5, 0.5, 0.4193], ["C", 0.6667, 0.8333, 0.4193], ["C", 0.5, 1.0, 0.4193], ["C", 0.6667, 0.3333, 0.4193], ["C", 0.8333, 0.6667, 0.4193], ["C", 0.8333, 0.1667, 0.4193], ["Si", 1.0, 0.5, 0.378], ["Si", 0.1667, 0.8333, 0.378], ["Si", 0.0, 0.0, 0.378], ["Si", 0.1667, 0.3333, 0.378], ["Si", 0.3333, 0.6667, 0.378], ["Si", 0.3333, 0.1667, 0.378], ["Si", 0.5, 0.5, 0.378], ["Si", 0.6667, 0.8333, 0.378], ["Si", 0.5, 1.0, 0.378], ["Si", 0.6667, 0.3333, 0.378], ["Si", 0.8333, 0.6667, 0.378], ["Si", 0.8333, 0.1667, 0.378], ["C", 0.1667, 0.6667, 0.3642], ["C", 0.3333, 0.0, 0.3642], ["C", 0.1667, 0.1667, 0.3642], ["C", 0.3333, 0.5, 0.3642], ["C", 0.5, 0.8333, 0.3642], ["C", 0.5, 0.3333, 0.3642], ["C", 0.6667, 0.6667, 0.3642], ["C", 0.8333, 0.0, 0.3642], ["C", 0.6667, 0.1667, 0.3642], ["C", 0.8333, 0.5, 0.3642], ["C", 0.0, 0.8333, 0.3642], ["C", 0.0, 0.3333, 0.3642], ["H", 0.1667, 0.6667, 0.3409], ["H", 0.3333, 0.0, 0.3409], ["H", 0.1667, 0.1667, 0.3409], ["H", 0.3333, 0.5, 0.3409], ["H", 0.5, 0.8333, 0.3409], ["H", 0.5, 0.3333, 0.3409], ["H", 0.6667, 0.6667, 0.3409], ["H", 0.8333, 0.0, 0.3409], ["H", 0.6667, 0.1667, 0.3409], ["H", 0.8333, 0.5, 0.3409], ["H", 0.0, 0.8333, 0.3409], ["H", 0.0, 0.3333, 0.3409], ["Si", 0.0001, 0.499, 0.9994], ["Si", 0.165, 0.8351, 0.9991], ["Si", 0.9945, 0.9967, 0.0007], ["Si", 0.1635, 0.331, 0.0025], ["Si", 0.3337, 0.6689, 0.9987], ["Si", 0.3317, 0.1661, 0.9999], ["Si", 0.4988, 0.4993, 0.9995], ["Si", 0.663, 0.8332, 0.0005], ["Si", 0.4975, 0.0004, 0.9998], ["Si", 0.6688, 0.3354, 0.998], ["Si", 0.8328, 0.6632, 0.9993], ["Si", 0.8329, 0.1663, 1.0], ["C", 0.1661, 0.6672, 0.0124], ["C", 0.3315, 0.0002, 0.0135], ["C", 0.1634, 0.1636, 0.014], ["C", 0.3322, 0.5005, 0.0132], ["C", 0.4978, 0.8333, 0.0139], ["C", 0.5005, 0.3332, 0.0129], ["C", 0.6664, 0.666, 0.0125], ["C", 0.8307, 0.9997, 0.014], ["C", 0.6665, 0.1674, 0.0125], ["C", 0.8342, 0.4997, 0.0133], ["C", 0.9972, 0.8316, 0.0134], ["C", 0.9981, 0.3328, 0.0139], ["Si", 0.1666, 0.6669, 0.0542], ["Si", 0.3329, 1.0, 0.0546], ["Si", 0.166, 0.1656, 0.0551], ["Si", 0.3334, 0.5006, 0.0547], ["Si", 0.4992, 0.8332, 0.0548], ["Si", 0.5004, 0.3332, 0.0543], ["Si", 0.6667, 0.6662, 0.0544], ["Si", 0.8326, 1.0, 0.055], ["Si", 0.6666, 0.1669, 0.0543], ["Si", 0.8335, 0.5, 0.0545], ["Si", 0.9994, 0.8326, 0.0547], ["Si", 0.9992, 0.3333, 0.0551], ["C", 0.1667, 0.5, 0.0685], ["C", 0.3333, 0.8333, 0.0685], ["C", 0.1667, 1.0, 0.0685], ["C", 0.3333, 0.3333, 0.0685], ["C", 0.5, 0.6667, 0.0685], ["C", 0.5, 0.1667, 0.0685], ["C", 0.6667, 0.5, 0.0685], ["C", 0.8333, 0.8333, 0.0685], ["C", 0.6667, 1.0, 0.0685], ["C", 0.8333, 0.3333, 0.0685], ["C", 0.0, 0.6667, 0.0685], ["C", 0.0, 0.1667, 0.0685], ["Si", 0.1667, 0.5, 0.1098], ["Si", 0.3333, 0.8333, 0.1098], ["Si", 0.1667, 1.0, 0.1098], ["Si", 0.3333, 0.3333, 0.1098], ["Si", 0.5, 0.6667, 0.1098], ["Si", 0.5, 0.1667, 0.1098], ["Si", 0.6667, 0.5, 0.1098], ["Si", 0.8333, 0.8333, 0.1098], ["Si", 0.6667, 1.0, 0.1098], ["Si", 0.8333, 0.3333, 0.1098], ["Si", 0.0, 0.6667, 0.1098], ["Si", 0.0, 0.1667, 0.1098], ["C", 0.1667, 0.6667, 0.1236], ["C", 0.3333, 0.0, 0.1236], ["C", 0.1667, 0.1667, 0.1236], ["C", 0.3333, 0.5, 0.1236], ["C", 0.5, 0.8333, 0.1236], ["C", 0.5, 0.3333, 0.1236], ["C", 0.6667, 0.6667, 0.1236], ["C", 0.8333, 0.0, 0.1236], ["C", 0.6667, 0.1667, 0.1236], ["C", 0.8333, 0.5, 0.1236], ["C", 0.0, 0.8333, 0.1236], ["C", 0.0, 0.3333, 0.1236], ["Si", 0.1667, 0.6667, 0.1647], ["Si", 0.3333, 0.0, 0.1647], ["Si", 0.1667, 0.1667, 0.1647], ["Si", 0.3333, 0.5, 0.1647], ["Si", 0.5, 0.8333, 0.1647], ["Si", 0.5, 0.3333, 0.1647], ["Si", 0.6667, 0.6667, 0.1647], ["Si", 0.8333, 0.0, 0.1647], ["Si", 0.6667, 0.1667, 0.1647], ["Si", 0.8333, 0.5, 0.1647], ["Si", 0.0, 0.8333, 0.1647], ["Si", 0.0, 0.3333, 0.1647], ["C", 1.0, 0.5, 0.1783], ["C", 0.1667, 0.8333, 0.1783], ["C", 0.0, 0.0, 0.1783], ["C", 0.1667, 0.3333, 0.1783], ["C", 0.3333, 0.6667, 0.1783], ["C", 0.3333, 0.1667, 0.1783], ["C", 0.5, 0.5, 0.1783], ["C", 0.6667, 0.8333, 0.1783], ["C", 0.5, 1.0, 0.1783], ["C", 0.6667, 0.3333, 0.1783], ["C", 0.8333, 0.6667, 0.1783], ["C", 0.8333, 0.1667, 0.1783], ["Si", 1.0, 0.5, 0.2196], ["Si", 0.1667, 0.8333, 0.2196], ["Si", 0.0, 0.0, 0.2196], ["Si", 0.1667, 0.3333, 0.2196], ["Si", 0.3333, 0.6667, 0.2196], ["Si", 0.3333, 0.1667, 0.2196], ["Si", 0.5, 0.5, 0.2196], ["Si", 0.6667, 0.8333, 0.2196], ["Si", 0.5, 1.0, 0.2196], ["Si", 0.6667, 0.3333, 0.2196], ["Si", 0.8333, 0.6667, 0.2196], ["Si", 0.8333, 0.1667, 0.2196], ["C", 0.1667, 0.6667, 0.2334], ["C", 0.3333, 0.0, 0.2334], ["C", 0.1667, 0.1667, 0.2334], ["C", 0.3333, 0.5, 0.2334], ["C", 0.5, 0.8333, 0.2334], ["C", 0.5, 0.3333, 0.2334], ["C", 0.6667, 0.6667, 0.2334], ["C", 0.8333, 0.0, 0.2334], ["C", 0.6667, 0.1667, 0.2334], ["C", 0.8333, 0.5, 0.2334], ["C", 0.0, 0.8333, 0.2334], ["C", 0.0, 0.3333, 0.2334], ["H", 0.1667, 0.6667, 0.2567], ["H", 0.3333, 0.0, 0.2567], ["H", 0.1667, 0.1667, 0.2567], ["H", 0.3333, 0.5, 0.2567], ["H", 0.5, 0.8333, 0.2567], ["H", 0.5, 0.3333, 0.2567], ["H", 0.6667, 0.6667, 0.2567], ["H", 0.8333, 0.0, 0.2567], ["H", 0.6667, 0.1667, 0.2567], ["H", 0.8333, 0.5, 0.2567], ["H", 0.0, 0.8333, 0.2567], ["H", 0.0, 0.3333, 0.2567], ["O", 0.2448, 0.5071, 0.8574], ["Sn", 0.6517, 0.0341, 0.8471], ["Sn", 0.0211, 0.82, 0.6599], ["O", 0.4687, 0.5966, 0.8083], ["Sn", 0.3079, 0.4028, 0.7139], ["O", 0.9872, 0.0313, 0.7999], ["O", 0.6829, 0.3481, 0.9628], ["O", 0.8439, 0.3533, 0.6922], ["O", 0.5383, 0.2069, 0.685], ["O", 0.9684, 0.1418, 0.9135], ["O", 0.1094, 0.3722, 0.8002], ["O", 0.671, 0.7348, 0.7464], ["O", 0.6603, 0.4337, 0.9048], ["O", 0.9873, 0.6814, 0.9118], ["O", 0.336, 0.1666, 0.633], ["O", 0.6824, 0.7767, 0.6835], ["Sn", 0.1605, 0.827, 0.8844], ["O", 0.0128, 0.8505, 0.8554], ["Sn", 0.4421, 0.8448, 0.9367], ["O", 0.3459, 0.0649, 0.8641], ["O", 0.9716, 0.9807, 0.9644], ["O", 0.1466, 0.6883, 0.7415], ["O", 0.5049, 0.0103, 0.8121], ["Sn", 0.0215, 0.3339, 0.9358], ["Sn", 0.4438, 0.2313, 0.7562], ["O", 0.6951, 0.4497, 0.819], ["O", 0.995, 0.4826, 0.9632], ["Sn", 0.982, 0.187, 0.8203], ["Sn", 0.6763, 0.1823, 0.6603], ["O", 0.1329, 0.6196, 0.6856], ["O", 0.9634, 0.4083, 0.7453], ["Sn", 0.4885, 0.7109, 0.7694], ["O", 0.312, 0.8083, 0.9037], ["O", 0.5268, 0.4622, 0.7034], ["Sn", 0.3447, 0.684, 0.8356], ["O", 0.9029, 0.3754, 0.9103], ["Sn", 0.1589, 0.0509, 0.7145], ["O", 0.663, 0.8831, 0.79], ["Sn", 0.7946, 0.986, 0.937], ["O", 0.6489, 0.1915, 0.8681], ["Sn", 0.7126, 0.6464, 0.7113], ["O", 0.3585, 0.2681, 0.904], ["O", 0.1844, 0.9173, 0.7958], ["O", 0.3388, 0.6744, 0.9628], ["Sn", 0.8504, 0.902, 0.7702], ["O", 0.3222, 0.1704, 0.9643], ["Sn", 0.6438, 0.0587, 0.7758], ["O", 0.5567, 0.4453, 0.7685], ["Sn", 0.7776, 0.5035, 0.7795], ["O", 0.0009, 0.489, 0.6334], ["O", 0.9847, 0.9681, 0.6841], ["Sn", 0.5259, 0.2664, 0.8817], ["O", 0.9825, 0.9814, 0.6314], ["O", 0.451, 0.3786, 0.8544], ["O", 0.4936, 0.4987, 0.9635], ["O", 0.7823, 0.1615, 0.812], ["Sn", 0.023, 0.7608, 0.8166], ["O", 0.6589, 0.8443, 0.6334], ["O", 0.1586, 0.8425, 0.9637], ["O", 0.342, 0.5419, 0.6813], ["Sn", 0.3388, 0.0361, 0.8221], ["Sn", 0.9686, 0.5553, 0.7126], ["O", 0.8509, 0.1678, 0.9634], ["Sn", 0.8362, 0.9823, 0.6593], ["O", 0.5276, 0.0143, 0.6348], ["O", 0.1685, 0.8351, 0.6329], ["O", 0.3043, 0.6945, 0.7934], ["O", 0.3185, 0.5425, 0.7475], ["Sn", 0.4636, 0.313, 0.6616], ["O", 0.4928, 0.0023, 0.9644], ["Sn", 0.9766, 0.0027, 0.8811], ["O", 0.8438, 0.6585, 0.9624], ["Sn", 0.3356, 0.3365, 0.9432], ["O", 0.9838, 0.5716, 0.7957], ["O", 0.622, 0.9467, 0.9136], ["O", 0.501, 0.4883, 0.636], ["O", 0.282, 0.2317, 0.6882], ["O", 0.8077, 0.5524, 0.7379], ["Sn", 0.9999, 0.8373, 0.9394], ["O", 0.1779, 0.8929, 0.6938], ["O", 0.4792, 0.8853, 0.7509], ["O", 0.8436, 0.0406, 0.8545], ["Sn", 0.4919, 0.7344, 0.6644], ["O", 0.5208, 0.8273, 0.8543], ["Sn", 0.1495, 0.4825, 0.6589], ["O", 0.3878, 0.218, 0.8002], ["O", 0.3321, 0.0386, 0.7366], ["O", 0.1937, 0.7575, 0.8443], ["O", 0.8881, 0.667, 0.6901], ["O", 0.991, 0.9284, 0.7401], ["Sn", 0.3156, 0.8498, 0.7187], ["O", 0.1175, 0.1877, 0.8555], ["O", 0.8306, 0.155, 0.6341], ["O", 0.1586, 0.3218, 0.9661], ["Sn", 0.2739, 0.3608, 0.876], ["O", 0.1291, 0.977, 0.9061], ["O", 0.2657, 0.243, 0.7438], ["Sn", 0.1317, 0.5292, 0.7725], ["O", 0.4534, 0.8592, 0.6897], ["O", 0.8517, 0.6874, 0.6341], ["Sn", 0.5049, 0.4339, 0.8127], ["O", 0.8183, 0.0896, 0.7505], ["O", 0.6603, 0.3297, 0.634], ["Sn", 0.8246, 0.482, 0.9324], ["O", 0.8455, 0.8565, 0.9123], ["O", 0.6557, 0.8393, 0.9649], ["O", 0.3316, 0.6625, 0.6337], ["O", 0.8494, 0.7247, 0.792], ["O", 0.0929, 0.3232, 0.7005], ["O", 0.1621, 0.3363, 0.6342], ["Sn", 0.8941, 0.2314, 0.7177], ["O", 0.7632, 0.0788, 0.687], ["O", 0.6348, 0.2368, 0.7631], ["O", 0.2292, 0.4106, 0.9156]]}, "definitions": "The barrier for holes is the channel's valence edge less the insulator's, and that for electrons is the insulator's conduction edge less the channel's. By our own rule, the glass's valence edge passes over one filled level for every 20 anions, which in oxides usually puts it 0.2 to 0.7 eV under the highest, and with nitrogen can put it further. Its conduction edge passes over up to as many empty levels that are spread over fewer than ten atoms.", "run_times": ["r²SCAN and HSE06 on the channel's crystal (8 atoms): 8 s on 16 vCPUs (Intel Xeon).", "melt, quench and vibrations of the glass with PET-MAD, 6 runs (111 atoms): 838 to 2,584 s each on 4 vCPUs (AMD EPYC, Intel Xeon).", "r²SCAN relaxation of the glass in the DFT code, 6 runs (111 atoms): 96 to 337 s each on 16 vCPUs (AMD EPYC).", "levels of the glass in the DFT code, once with HSE06 and twice with dielectric-dependent PBE0, 6 runs (111 atoms): 281 to 1,157 s each on 16 vCPUs (AMD EPYC, Intel Xeon).", "melt and quench of the insulator on the channel with PET-MAD, 10 runs (282 atoms): 877 to 2,039 s each on 16 vCPUs (AMD EPYC, Intel Xeon).", "r²SCAN relaxation of the stack in the DFT code, 10 runs (378 atoms): 220 to 1,164 s each on 16 vCPUs (AMD EPYC, Intel Xeon)."]}